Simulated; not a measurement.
{"formula": "Y6Mg5Sn", "space_group": "Cmmm", "property": "optical response and colour of a metal", "method": {"name": "r²SCAN", "program": "dft", "known_error": "In our tests on 21 metals, its reflectance near 633 nm missed the measured one by 4 percentage points in the median, but by 19 to 28 in copper, TiN and AuAl₂, and in an earlier test by 38 in VN."}, "notes": ["The spectrum is that of independent particles, without local fields or spin–orbit coupling. The free electrons' damping isn't calculated, but taken as 0.1 eV. The transitions between bands are smeared by 0.1 eV, and their lifetimes, which would smooth peaks and dips, are left out.", "A reflectance is a flat surface's at normal incidence, and the colour is that of its mirror reflection in daylight. They and ε are means over polarisations. The film is free-standing and has that mean ε, and the sunlight is AM1.5G. The sphere is far smaller than the wavelength, and a value for a range is a mean over photon energy. The dip is the lowest clear local minimum from 390 to 750 nm, and its place is only rough.", "The lowest plasmon is taken as the first energy at which ε₁ rises through zero with an ε₂ under 2, or under 5 if that zero is sharp. The strongest peak of energy loss can lie far higher. Over 8 eV ε₁ often grazes zero, so the plasmon can be many eV wide, and another zero could have counted. Its energy hasn't been tested against measurement."], "structure": {"cell": {"a": 5.368, "b": 16.14, "c": 7.534}, "sites": [["Y", "4k", 0, 0, 0.2525], ["Y", "8n", 0, 0.3339, 0.2493], ["Mg", "2b", 0.5, 0, 0], ["Mg", "4i", 0, 0.166, 0], ["Mg", "4j", 0, 0.173, 0.5], ["Sn", "2c", 0.5, 0, 0.5]], "relaxed_in": "r²SCAN", "starting_structure": "a calculated one from the Alexandria database"}, "values": {"unscreened_plasma_energy_of_free_electrons_eV": 2.7, "least_unscreened_plasma_energy_over_polarisations_eV": 2.36, "polarisation_of_plasmon_and_onset": "along a", "lowest_plasmon_eV": 11.92, "interband_onset_eV": null, "reflectance_percent": {"450 nm": 53, "550 nm": 53, "633 nm": 55, "650 nm": 56}, "permittivity_at_633_nm": {"ε1": -2.2, "ε2": 19}, "dip_in_reflectance": {"wavelength_nm": 490, "reflectance_percent": 51}, "interband_ε2": {"0.5 eV": 26, "0.75 eV": 19, "1 eV": 19, "1.25 eV": 23, "1.5 eV": 27, "2 eV": 18, "3 eV": 12, "5 eV": 5.7}, "plasmonic_quality_−ε1/ε2_at_633_nm": 0.12, "colour_CIELAB": {"L*": 78, "a*": 2, "b*": 0, "C*": 2}, "sunlight_absorbed_by_an_opaque_piece_percent": 45, "daylight_through_a_10_nm_film_percent": 27, "width_of_hyperbolic_range_eV": 0.0, "absorption_of_a_small_sphere_in_water_um2_per_um3": {"400 to 700 nm": 18, "700 to 1350 nm": 5.1}, "mean_interband_ε2_from_800_to_2500_nm": 22}, "ground_state": {"method": "r²SCAN", "program": "dft", "energy_above_hull_meV_per_atom": 25, "magnetic_order": "none"}, "notes_on_the_results": {"notes": ["The free electrons' plasma energy is 2.70 eV (3.1 along a, 2.4 along b and 2.6 along c). The plasmon is given for light polarised along a, where the crystal conducts best. That polarisation's ε₁ first rises through zero at 0.82 eV, but with an ε₂ of 21 that is too damped to count as a plasmon. The lowest zero that is sharp, or has little loss, is the plasmon at 11.92 eV.", "Up to 8 eV, the mean ε₂ of the transitions between bands has local peaks of 27 at 1.5 eV and 5.9 at 5.9 eV. For light polarised along a, the ε₂ of the transitions between bands is already over 1 at 0.3 eV, the lowest energy that is looked at, so no onset is given. A clear window, in which it stays under 1 just above the plasmon, is looked for only where the plasmon lies under 5 eV.", "At 633 nm, depending on the polarisation, it reflects 54% along a, 56% along b and 55% along c, a contrast of 2 points.", "Between 0.5 and 5 eV, a small sphere of it in water absorbs with its most prominent peak at 4.12 eV, where its cross-section for each volume is 89 μm² per μm³ and ε is −2.7 + 4.8i for the polarisation that absorbs most. The sphere's plasmon needs ε₁ near −3.5 and a small ε₂.", "From 0.68 eV to 0.84 eV, ε₁ is negative for one polarisation and positive for another, and that is the widest of several such stretches. But to count as hyperbolic it has to be larger in size than ε₂ in both, and no such range is 0.05 eV wide. Within that stretch it comes nearest at 0.75 eV, where ε is −3.3 + 21i along a, −5.0 + 20i along b and 5.2 + 20i along c."]}, "run_times": {"this_property": ["r²SCAN single point with independent-particle optics (12 atoms, 192 k-points, 120 empty bands, k·p interpolation between the k-points): 49 min on 4 vCPUs (AMD EPYC)."]}}